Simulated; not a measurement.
{"formula": "Rb2RaTa2O7", "space_group": "I4/mmm", "property": "spin–orbit splittings at the band edges", "method": {"name": "r²SCAN with spin–orbit coupling", "program": "dft", "known_error": "In our tests on 11 semiconductors with no atom heavier than tellurium, r²SCAN's split-off energies were typically 5% under the measured ones (in Carrier and Wei, arXiv:cond-mat/0403409), while its gaps are usually too narrow, and its spin splittings have had only one test against measurement (Sakano et al., arXiv:1205.3005)."}, "notes": ["The bands, and so the gap, were made self-consistent with spin–orbit coupling, with no atom moved.", "The crystal has an inversion, which with time reversal keeps every level twofold, so no band's spins are split.", "Coordinates of k are in the reciprocal axes of the conventional cell.", "The remaining notes are on the crystal's structure and ground state.", "Nearly all the compounds of Ra from which the hull is built are copies of like elements' compounds, so a missing competing phase is likelier than usual.", "The gap in r²SCAN is typically 20 to 30% too narrow, by our tests.", "With spin–orbit coupling a gap in r²SCAN is usually too narrow, so it needn't be nearer the real one than the gap without."], "structure": {"cell": {"a": 4.051, "c": 22.861}, "sites": [["Rb", "4e", 0, 0, 0.1931], ["Ra", "2a", 0, 0, 0], ["Ta", "4e", 0, 0, 0.4035], ["O", "2b", 0, 0, 0.5], ["O", "4e", 0, 0, 0.3231], ["O", "8g", 0, 0.5, 0.0903]], "relaxed_in": "r²SCAN", "starting_structure": "a guess, made by putting other elements into another crystal's structure, with its cell estimated from like compounds, by learned potentials and a fit to DFT's volumes"}, "values": {"r²SCAN_gap_without_the_coupling_eV": 2.5, "r²SCAN_gap_with_the_coupling_eV": 2.36, "valence_top_at": "zone-boundary point k = (0.5, 0.5, 0)", "conduction_bottom_at": "Γ", "valence_spin_splitting_meV": 0, "valence_spin_splitting_coefficient_α_eV_Å": 0, "conduction_spin_splitting_meV": 0, "conduction_spin_splitting_coefficient_α_eV_Å": 0}, "ground_state": {"method": "r²SCAN", "program": "dft", "energy_above_hull_meV_per_atom": 0, "magnetic_order": "none"}, "notes_on_the_results": {"notes": ["Without the coupling, neither edge is a threefold level that lies clear of the other bands, so no split-off energy is given."]}, "run_times": {"this_property": ["r²SCAN+SOC single point with band energies (12 atoms, 49 k-points, with a search for the band edges over many further k-points): 65 s on 16 vCPUs (Intel Xeon)."]}}